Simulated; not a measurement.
{"material": "amorphous SiO₂/largely crystalline HfO₂ with an oxide layer of 75% Sc and 25% La", "family": "dipole layers between amorphous silica and largely crystalline hafnia", "design": {"dopant": "La", "codopant": "Sc", "share": 75}, "added_cations_1e14_per_cm2": {"La": 1.81, "Sc": 5.44}, "method": "Learned potentials made this structure. NEP89 quenched the two films, and PET-MAD relaxed them, and then, with every mass set to 25 u, melted the middle of the stack at 5000 K, held it at 3200 K for 4.5 ps, cooled it to 1400 K in 9 ps and then to 100 K, and relaxed it. r²SCAN at 500 eV (PAW, Γ point, dipole correction) then relaxed it for up to 12 steps, towards 0.12 eV/Å. Atoms tagged 0 stayed where the potentials put them, and those tagged 2 moved as one body. The undoped stacks' and crystalline oxides' values were calculated beforehand in the DFT code, with the same PAW files. A threshold shift is the vacuum step of a blank, which is the same stack with a layer of HfO₂, less this stack's.", "check_against_measurements": "This method missed its check: for six elements, differences between mean shifts were 0.32 V off, where 0.25 was allowed and predicting no change gives 0.44. That supports a large change's direction, and not its size. The other quantities are unchecked. Measured with Sc alone, in other stacks: −0.05 V for a whole film of its oxide, with fixed charge taken out (Adachi et al., ECS Transactions 11(4), 157, 2007).", "limits": "There is no silicon channel, gate metal or fixed charge, and the layer was put at the interface by hand. The potentials have no explicit long-range electrostatics. PET-MAD's energies favour large dipoles more than r²SCAN's do, so it probably exaggerates differences between layers. The slab's free faces can set its gap. The melt's height is fixed by an assumed volume for each oxide, which the added thickness mostly repeats.", "note": "This is one small glass. Its step scatters from glass to glass by 0.6 to 1.2 V, depending on the layer, so only the mean of many is a prediction. A state's shares are as the DFT code divides it among the atoms, and another division would give other shares.", "zero_of_the_shifts": "The blank only adds HfO₂ to HfO₂, which should shift nothing, yet its vacuum step lies 0.26 ± 0.05 V from that of the stack with no layer, for an unknown cause. So the zero of these shifts is unsure by about that much, and those from the blank were mostly more negative than the measured ones.", "threshold_shift_of_all_cells_V": {"mean": -0.344, "standard_error": 0.061, "cells": 128, "mean_from_the_stack_with_no_layer": -0.079}, "r2SCAN": {"vacuum_step_hafnia_less_silica_eV": -0.161, "slab_gap_eV": 3.807, "highest_filled_state_shares": {"O": 0.95, "Si": 0.0, "Hf": 0.05, "Sc": 0.0, "La": 0.0}, "lowest_empty_state_shares": {"O": 0.44, "Si": 0.0, "Hf": 0.46, "Sc": 0.03, "La": 0.06}, "threshold_shift_V": -1.364, "largest_force_left_eV_per_angstrom": 0.092, "dopants": {"La": {"effective_coordination_number": 5.41, "oxygen_bond_angstrom": 2.472, "share_of_its_oxygens_on_Si": 0.33, "share_of_its_oxygens_on_Hf": 0.75}, "Sc": {"effective_coordination_number": 4.51, "oxygen_bond_angstrom": 2.056, "share_of_its_oxygens_on_Si": 0.62, "share_of_its_oxygens_on_Hf": 0.48}}, "Si_O_Si_bridges": 40, "oxygens_on_one_Si": 16, "O_O_bonds": 0}, "structure_from_the_learned_potentials": {"cell_angstrom": [10.5, 10.5, 29.0], "elements": "O Si Si O O O Si O O O O Si O Si Si O Si Si O O O Si Si O O O O O O O O O Si O O O Si Si O O O Si O O O O Si O Si O Si O O O O Si O O Si Si O O Si Si O O Si O Si O O O Hf O O Hf O O Hf O O O Hf Hf Hf O O Hf O O Hf O O Hf O O O Hf O O O O O O Hf Hf O O O O O O O O O O O Hf Hf O O O O O O Hf Hf O O Hf O O Hf Hf Hf O O O O Hf O Hf Hf Hf O Sc Sc O O La O O Sc O O O O Sc La Sc O Sc O O", "tags": "11011110011110101111101110110111100101000000001100000110011111001001000012212211222112212211122211111112211121121222122111212212221122222111122111111111111111111111", "positions_angstrom": [[1.218, 2.325, 9.739], [1.916, 8.375, 9.504], [0.545, 3.571, 8.913], [10.425, 2.559, 12.286], [0.182, 4.55, 10.128], [6.098, 2.026, 12.496], [2.685, 0.968, 15.491], [4.433, 6.752, 5.326], [5.133, 9.379, 5.822], [8.32, 9.135, 10.558], [4.751, 5.404, 9.581], [7.845, 5.838, 10.924], [7.59, 2.922, 16.637], [8.955, 9.348, 6.963], [6.905, 8.75, 11.31], [5.259, 4.156, 5.382], [1.054, 7.898, 12.142], [10.388, 7.673, 14.928], [2.378, 8.803, 12.567], [4.983, 1.472, 10.148], [8.121, 3.023, 13.843], [8.358, 6.497, 8.216], [2.799, 10.088, 11.648], [5.339, 7.641, 14.719], [6.175, 1.461, 14.948], [4.256, 7.725, 7.763], [8.758, 6.525, 9.766], [8.637, 5.381, 12.211], [6.817, 6.023, 8.14], [4.098, 0.372, 12.278], [5.65, 4.009, 14.306], [6.604, 9.313, 12.762], [5.898, 0.32, 9.502], [9.848, 2.943, 7.939], [9.446, 10.3, 8.177], [1.851, 9.94, 18.632], [4.066, 5.213, 5.76], [0.54, 1.64, 11.077], [5.896, 3.523, 7.792], [5.955, 1.586, 5.867], [10.474, 4.151, 5.649], [6.244, 3.152, 6.246], [1.408, 8.662, 8.0], [2.59, 8.597, 5.759], [10.284, 9.016, 6.037], [8.441, 7.936, 7.536], [4.713, 1.858, 11.691], [9.822, 0.734, 10.587], [6.064, 0.06, 6.48], [7.864, 3.404, 6.06], [1.165, 8.214, 6.466], [2.559, 4.74, 5.312], [1.379, 4.453, 7.816], [7.436, 0.83, 9.505], [1.645, 0.691, 11.739], [1.242, 4.994, 6.264], [0.971, 6.608, 6.295], [2.649, 6.836, 9.522], [6.557, 2.679, 13.93], [8.784, 10.452, 9.687], [5.804, 9.367, 10.249], [7.042, 4.56, 10.206], [9.262, 3.897, 6.724], [3.867, 6.323, 8.553], [2.942, 9.506, 10.106], [5.434, 0.229, 7.98], [4.122, 8.143, 6.165], [0.703, 8.394, 10.597], [6.134, 4.733, 8.854], [9.126, 5.378, 7.366], [7.634, 10.082, 6.323], [3.843, 5.244, 7.359], [2.262, 5.356, 19.445], [5.628, 7.754, 21.871], [5.626, 10.477, 21.677], [9.048, 0.054, 19.461], [9.127, 7.753, 21.869], [7.379, 5.267, 23.632], [2.734, 8.947, 19.999], [6.492, 4.859, 17.836], [9.13, 10.476, 21.678], [0.377, 2.826, 23.682], [9.127, 3.974, 23.259], [1.02, 4.828, 16.641], [7.406, 0.901, 16.688], [3.876, 5.268, 23.632], [9.125, 2.503, 21.869], [6.974, 7.778, 16.185], [3.876, 8.076, 23.684], [7.377, 2.826, 23.688], [9.191, 6.774, 19.234], [8.076, 6.882, 17.556], [3.86, 3.192, 11.786], [9.129, 9.223, 23.261], [0.378, 8.075, 23.684], [0.378, 0.018, 23.635], [0.167, 6.132, 15.277], [9.885, 2.218, 14.318], [9.396, 0.674, 17.57], [7.39, 5.994, 15.186], [7.325, 6.604, 20.046], [4.194, 5.736, 12.879], [2.89, 4.77, 15.753], [0.376, 5.268, 23.632], [2.128, 3.973, 23.259], [8.194, 4.807, 16.694], [9.808, 5.161, 17.906], [5.296, 7.348, 17.427], [7.377, 0.016, 23.635], [0.287, 1.232, 19.985], [10.224, 3.557, 15.699], [9.129, 5.227, 21.675], [4.161, 4.707, 18.906], [2.128, 10.476, 21.678], [5.628, 5.228, 21.676], [5.628, 2.502, 21.872], [7.24, 9.996, 18.36], [5.628, 3.974, 23.259], [7.377, 6.638, 22.159], [3.553, 10.073, 15.288], [9.592, 8.688, 19.215], [1.084, 8.562, 15.624], [2.128, 2.502, 21.87], [1.985, 6.357, 17.72], [3.877, 2.826, 23.685], [3.877, 1.387, 22.16], [5.57, 6.184, 19.035], [7.378, 8.075, 23.686], [2.126, 5.227, 21.676], [2.128, 9.223, 23.26], [8.92, 0.697, 15.078], [3.614, 6.927, 20.014], [0.376, 6.638, 22.158], [5.628, 9.224, 23.261], [0.376, 1.387, 22.159], [2.127, 7.754, 21.868], [3.877, 0.017, 23.636], [5.608, 1.403, 17.729], [2.666, 1.498, 17.048], [2.003, 1.54, 18.939], [4.51, 9.263, 19.445], [7.376, 1.388, 22.161], [3.877, 6.638, 22.158], [5.705, 0.357, 19.413], [1.676, 3.638, 18.474], [10.28, 10.13, 16.111], [3.044, 5.145, 11.479], [6.602, 9.699, 15.806], [0.577, 6.488, 20.066], [4.816, 3.38, 16.987], [6.798, 7.053, 11.453], [3.462, 2.141, 14.709], [3.437, 3.958, 13.966], [10.424, 7.993, 13.289], [1.075, 0.91, 15.051], [1.841, 4.21, 12.862], [1.405, 6.363, 11.922], [5.465, 10.072, 14.238], [3.28, 7.709, 16.086], [0.061, 4.736, 12.065], [7.43, 1.222, 20.115], [6.015, 6.101, 13.634], [9.064, 8.41, 15.531], [3.732, 1.356, 19.947]]}, "structure_after_r2SCAN": {"cell_angstrom": [10.5, 10.5, 29.0], "elements": "O Si Si O O O Si O O O O Si O Si Si O Si Si O O O Si Si O O O O O O O O O Si O O O Si Si O O O Si O O O O Si O Si O Si O O O O Si O O Si Si O O Si Si O O Si O Si O O O Hf O O Hf O O Hf O O O Hf Hf Hf O O Hf O O Hf O O Hf O O O Hf O O O O O O Hf Hf O O O O O O O O O O O Hf Hf O O O O O O Hf Hf O O Hf O O Hf Hf Hf O O O O Hf O Hf Hf Hf O Sc Sc O O La O O Sc O O O O Sc La Sc O Sc O O", "tags": "11011110011110101111101110110111100101000000001100000110011111001001000012212211222112212211122211111112211121121222122111212212221122222111122111111111111111111111", "positions_angstrom": [[1.29, 2.31, 9.656], [1.945, 8.346, 9.481], [0.545, 3.571, 8.913], [10.656, 2.517, 12.238], [0.169, 4.487, 10.165], [6.244, 1.949, 12.395], [2.998, 0.846, 15.352], [4.433, 6.752, 5.326], [5.133, 9.379, 5.822], [8.421, 9.094, 10.5], [4.758, 5.404, 9.576], [7.925, 5.786, 10.891], [7.932, 2.795, 16.467], [8.955, 9.348, 6.963], [7.013, 8.697, 11.245], [5.259, 4.156, 5.382], [1.172, 7.814, 12.094], [10.638, 7.5, 14.885], [2.488, 8.729, 12.502], [5.015, 1.411, 10.119], [8.391, 2.845, 13.69], [8.358, 6.497, 8.216], [2.915, 10.013, 11.59], [5.646, 7.492, 14.647], [6.485, 1.321, 14.841], [4.256, 7.725, 7.763], [8.83, 6.484, 9.741], [8.68, 5.328, 12.201], [6.817, 6.023, 8.14], [4.212, 0.277, 12.218], [5.926, 3.866, 14.236], [6.78, 9.293, 12.684], [5.944, 0.27, 9.491], [9.848, 2.943, 7.939], [9.446, 10.3, 8.177], [2.261, 9.849, 18.441], [4.066, 5.213, 5.76], [0.667, 1.6, 10.997], [5.896, 3.523, 7.792], [5.955, 1.586, 5.867], [10.474, 4.151, 5.649], [6.244, 3.152, 6.246], [1.408, 8.662, 8.0], [2.59, 8.597, 5.759], [10.284, 9.016, 6.037], [8.441, 7.936, 7.536], [4.813, 1.773, 11.676], [9.892, 0.743, 10.56], [6.064, 0.06, 6.48], [7.864, 3.404, 6.06], [1.165, 8.214, 6.466], [2.559, 4.74, 5.312], [1.379, 4.453, 7.816], [7.471, 0.803, 9.52], [1.758, 0.614, 11.622], [1.242, 4.994, 6.264], [0.971, 6.608, 6.295], [2.63, 6.806, 9.472], [6.82, 2.539, 13.814], [8.835, 10.45, 9.689], [5.89, 9.292, 10.191], [7.073, 4.539, 10.178], [9.262, 3.897, 6.724], [3.867, 6.323, 8.553], [3.031, 9.428, 10.047], [5.434, 0.229, 7.98], [4.122, 8.143, 6.165], [0.756, 8.358, 10.59], [6.134, 4.733, 8.854], [9.126, 5.378, 7.366], [7.634, 10.082, 6.323], [3.843, 5.244, 7.359], [2.672, 5.247, 19.303], [6.062, 7.686, 21.688], [6.061, 10.409, 21.494], [9.462, -0.04, 19.306], [9.562, 7.686, 21.686], [7.814, 5.2, 23.449], [3.089, 8.826, 19.822], [6.913, 4.703, 17.772], [9.564, 10.409, 21.495], [0.811, 2.759, 23.499], [9.562, 3.907, 23.076], [1.356, 4.636, 16.564], [7.762, 0.76, 16.559], [4.311, 5.2, 23.449], [9.56, 2.435, 21.686], [7.3, 7.636, 16.11], [4.311, 8.008, 23.501], [7.812, 2.758, 23.504], [9.613, 6.678, 19.076], [8.481, 6.723, 17.416], [3.965, 3.112, 11.751], [9.563, 9.156, 23.078], [0.812, 8.008, 23.501], [0.813, -0.049, 23.452], [0.352, 5.945, 15.211], [10.149, 2.056, 14.236], [9.766, 0.602, 17.422], [7.68, 5.84, 15.106], [7.755, 6.542, 19.888], [4.436, 5.6, 12.839], [3.221, 4.574, 15.682], [0.811, 5.201, 23.449], [2.563, 3.906, 23.076], [8.58, 4.674, 16.584], [10.187, 4.991, 17.828], [5.674, 7.173, 17.366], [7.812, -0.051, 23.452], [0.712, 1.132, 19.814], [10.545, 3.397, 15.587], [9.564, 5.16, 21.492], [4.545, 4.562, 18.784], [2.563, 10.409, 21.494], [6.063, 5.16, 21.493], [6.063, 2.435, 21.689], [7.633, 9.854, 18.238], [6.063, 3.907, 23.076], [7.812, 6.571, 21.976], [3.829, 9.925, 15.224], [10.019, 8.6, 18.979], [1.386, 8.359, 15.507], [2.563, 2.434, 21.686], [2.319, 6.213, 17.56], [4.312, 2.759, 23.502], [4.312, 1.32, 21.977], [5.984, 6.005, 18.97], [7.813, 8.008, 23.503], [2.561, 5.16, 21.493], [2.562, 9.156, 23.077], [9.238, 0.495, 14.954], [4.023, 6.816, 19.834], [0.811, 6.57, 21.975], [6.063, 9.156, 23.078], [0.811, 1.32, 21.976], [2.562, 7.686, 21.685], [4.312, -0.05, 23.452], [5.98, 1.254, 17.578], [3.044, 1.452, 16.875], [2.424, 1.453, 18.782], [4.867, 9.181, 19.344], [7.811, 1.32, 21.978], [4.312, 6.571, 21.975], [6.112, 0.241, 19.273], [2.034, 3.533, 18.348], [10.626, 9.974, 16.022], [3.192, 5.081, 11.494], [6.899, 9.555, 15.724], [1.026, 6.461, 19.894], [5.244, 3.258, 16.859], [6.892, 7.016, 11.392], [3.772, 1.937, 14.461], [3.683, 3.821, 13.886], [10.562, 7.839, 13.254], [1.387, 0.76, 14.946], [2.001, 4.196, 12.898], [1.538, 6.288, 11.839], [5.715, 9.957, 14.22], [3.629, 7.561, 16.028], [0.179, 4.692, 12.123], [7.85, 1.145, 19.93], [6.298, 5.938, 13.58], [9.359, 8.288, 15.51], [4.16, 1.31, 19.769]]}, "run_times": ["melt and quench of 2 cells with the learned potential PET-MAD, 64 runs (164 atoms): 1,986 to 5,424 s each on 4 vCPUs (AMD EPYC, Intel Xeon).", "r²SCAN relaxation, 128 runs (164 atoms): 110 to 802 s each on 16 vCPUs (AMD EPYC, Intel Xeon).", "HSE06 single point, 4 runs (164 atoms): 373 to 626 s each on 16 vCPUs (AMD EPYC, Intel Xeon)."]}